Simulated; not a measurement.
{"formula": "LaAlNpO6", "space_group": "P-31c", "property": "orbital make-up of the electronic states", "method": {"name": "r²SCAN+U (U = 1 eV on Np), with Löwdin's projections of the states", "program": "dft", "known_error": "We haven't tested it with a U on an f shell, and without a U another choice of orbitals often changes a share by 10 to 60% of itself, and typically moves a centre by 0.1 eV, or by 0.3 for an early metal's d and 0.7 for a metal's p."}, "notes": ["The DFT code projects the states on free atoms' orbitals, made orthogonal by Löwdin's method, and our own script averages over energy, so counts and shares are approximate.", "A shell's centre is the mean energy of the middle 80% of its filled states, over all its element's atoms, and its marks are the means around their 10% and 90% points. Its count includes its share of the bonds, so a formally empty shell has one too.", "What a shell has below the lowest energy that is counted, as in the 2s bands of N, O and F, is left out, so its count can be short.", "Energies are from the valence-band top, and states are counted down to −12 eV. A shell may have gaps between its marks, so its centre is a mean and needn't be a level. Weight in a distant band can pull a mark far out, and the centre too.", "The U lowers the filled states of the shell that it acts on and raises the empty ones, so these figures depend on its size.", "In reality the 5f states of Np are much changed by spin–orbit coupling and by correlation, which are left out, so their figures are only a rough guide.", "The shares of the highest filled and the lowest empty state are means over any states that are degenerate with them. Those within 0.3 eV can differ, since a flatter band nearby can outweigh that state.", "The rest of the states lies in shells that aren't named, such as most elements' outer s, or in no orbital, as between the atoms. Most metals' empty p shells aren't projected on, so their neighbours' counts and shares take in part of that weight.", "The d shells of La and Np are wide enough to take in part of the neighbours' states, so their weight in the filled states can be too high.", "The f shell of La is empty in the free atom, so its count is mixed in from other states, and its weight in the filled states depends much on the projection.", "The remaining notes are on the crystal's structure and ground state.", "The ground state's moments on neptunium are the spins alone, without the orbital moments that spin–orbit coupling brings. The real moments on neptunium, and their order, may be quite different, or they may vanish.", "With spin–orbit coupling a gap in r²SCAN+U is usually too narrow, so it needn't be nearer the real one than the gap without.", "r²SCAN+U can choose the wrong magnetic order, or give one to a crystal that really has none."], "caution": "The crystal's structure or ground state is in some doubt; see the notes after the results.", "structure": {"cell": {"a": 5.255, "c": 10.439}, "sites": [["La", "2b", 0, 0, 0], ["Al", "2c", "1/3", "2/3", 0.25], ["Np", "2d", "2/3", "1/3", 0.25], ["O", "12i", 0.0197, 0.3754, 0.146]], "relaxed_in": "r²SCAN+U (U = 1 eV on Np)", "starting_structure": "a calculated one from the Alexandria database"}, "values": {"filled_shells": {"La 5d": {"electrons_per_atom": 1.0, "centre_eV": -2.83, "lower_mark_eV": -4.5, "upper_mark_eV": -1.1}, "La 4f": {"electrons_per_atom": 0.2, "centre_eV": -1.83, "lower_mark_eV": -3.7, "upper_mark_eV": -0.6}, "Al 3p": {"electrons_per_atom": 0.6, "centre_eV": -3.79, "lower_mark_eV": -4.4, "upper_mark_eV": -2.0}, "Np 6d": {"electrons_per_atom": 1.6, "centre_eV": -3.56, "lower_mark_eV": -4.9, "upper_mark_eV": -1.9}, "Np 5f": {"electrons_per_atom": 3.5, "centre_eV": -1.52, "lower_mark_eV": -3.3, "upper_mark_eV": -0.3}, "O 2p": {"electrons_per_atom": 4.7, "centre_eV": -2.34, "lower_mark_eV": -4.4, "upper_mark_eV": -0.7}}, "shares_within_0.3_eV_of_the_valence_band_top_percent": {"Np 5f": 55, "O 2p": 41, "La 5d": 1, "the rest": 3}, "shares_within_0.3_eV_of_the_conduction_band_bottom_percent": {"Np 5f": 86, "O 2p": 10, "La 5d": 1, "La 4f": 1, "the rest": 2}, "shares_of_the_highest_filled_state_percent": {"O 2p": 72, "Np 5f": 24, "the rest": 4}, "shares_of_the_lowest_empty_state_percent": {"Np 5f": 84, "O 2p": 8, "La 5d": 3, "the rest": 4}, "other_spins_edge_below_the_valence_band_top_eV": 0.14, "other_spins_edge_above_the_conduction_band_bottom_eV": 0.2, "top_and_bottom_have_opposite_spins": false}, "ground_state": {"method": "r²SCAN+U", "program": "dft", "energy_above_hull_meV_per_atom": 46, "magnetic_order": "ferromagnetic", "kind_of_order_is_decided_in_this_method": false}, "notes_on_the_results": {"notes": ["The remaining notes are on the crystal's structure and ground state.", "The magnetic order is undecided, since the lowest states are too close to rank with confidence.", "The gap depends on the order: in r²SCAN+U and on the same k-points, another state, with opposed spins and no net moment, has a gap that is 0.09 eV wider.", "The electrons with a U may settle in several states, and this is the lowest that a search found in this cell."]}, "run_times": {"this_property": ["r²SCAN+U single point with density of states (18 atoms, 108 k-points, 864-point k-mesh for the density of states, spin-polarised): 52 s on 16 vCPUs (Intel Xeon)."]}}